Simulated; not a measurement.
{"formula": "YSe2", "space_group": "P2_1/c", "property": "refractive index and optical absorption", "method": {"name": "r²SCAN by independent particles, moved to HSE06's gap, without excitons, local fields, phonons or spin–orbit coupling", "program": "dft", "known_error": "In our tests on 54 crystals with direct gaps over 1.2 eV, it missed the refractive index measured below the gap by 3% on average, while Abbe numbers were about a quarter too high, and absorption near the edge was often only half the measured."}, "notes": ["Local fields, which are strong in a molecule or a molecular ion, would lower the index most along its bonds, and can halve the birefringence."], "caution": "The crystal's structure or ground state is in some doubt; see the notes after the results.", "values": {"refractive_index_at_long_wavelengths": 3.52, "electronic_permittivity": 12.6, "refractive_index_at_589_nm": 4.07, "refractive_index_at_589_nm_by_polarisation": {"nearly perpendicular to the ab plane": 4.49, "at 3° from a": 3.19, "along b": 4.52}, "birefringence_at_long_wavelengths": 1.209, "birefringence_at_589_nm": 1.335, "abbe_number": null, "onset_of_direct_absorption_at_1_per_μm_eV": 1.7, "onset_above_band_gap_eV": 1.15, "onset_of_direct_absorption_at_10_per_μm_eV": 1.74, "direct_absorption_at_589_nm_per_μm": 51, "efficiency_of_an_ideal_solar_cell_0.5_μm_thick_by_direct_absorption_percent": 5.4}, "structure": {"cell": {"a": 8.275, "b": 4.084, "c": 8.26, "beta": 90.18}, "sites": [["Y", "4e", 0.2256, 0.221, 0.3733], ["Se", "4e", 0.1299, 0.742, 0.1255], ["Se", "4e", 0.4973, 0.6867, 0.3807]], "relaxed_in": "r²SCAN", "starting_structure": "a calculated one from the Alexandria database"}, "ground_state": {"method": "r²SCAN", "program": "dft", "energy_above_hull_meV_per_atom": 23, "magnetic_order": "none"}, "notes_on_the_results": {"notes": ["Every transition is moved up by 0.40 eV, which makes the least direct gap 1.61 eV, as in HSE06. The band gap in HSE06 is 0.55 eV, and without phonons nothing is absorbed between the two.", "The transition across r²SCAN's least direct gap, at Γ, is forbidden or nearly so: its Kane energy 2|p|²/m is under 0.01 eV. The first transition at that point whose mean Kane energy is 1 eV or more lies 1.57 eV higher.", "Some polarisation reaches 1 per μm at 1.69 eV, and at 2.08 eV all of them do, a spread of 0.39 eV. The first polarisation lies along c and the last along a, 89° apart.", "Up to 9 eV, the mean ε₂, smoothed, has peaks of 18 at 2.0 eV and 13 at 5.4 eV.", "Light of 589 nm lies above the direct gap, so the index there is the real part of a complex one, which we haven't tested and which can change fast with the wavelength. The mean index doesn't rise from 656 nm to 486, where it is 4.69 and 3.16, so it has no Abbe number.", "The mean indices, the absorption, its onsets and the efficiency are from n and k averaged over the three principal polarisations, whose permittivities are the eigenvalues of the complex tensor. The electronic permittivity is the mean of those eigenvalues in the static limit, and so needn't be the mean index squared. At 589 nm the three polarisations have indices of 3.18, 4.50 and 4.52, and coefficients 4πk/λ of 1.4, 82 and 68 per μm. The onsets that are given for single polarisations are for linear ones, which needn't be these. Where the polarisations differ much, a real film or powder can be far from their mean, depending on its grains' size and orientation.", "Sunlight (AM1.5G) offers 64.9 mA/cm² above the band gap of 0.55 eV, of which a film 500 nm thick on a mirror, with no reflection at its front, absorbs 22.8 by direct transitions. With only the radiative loss of a perfect absorber with that gap, a film's efficiency would be 5.4%. With so indirect a gap a real film also absorbs with a phonon's help, as silicon does, and could be far more efficient.", "The onsets share the error of HSE06's gap. In our tests on 27 semiconductors to which it gave under 1 eV, HSE06 missed the measured gap by 0.2 eV on average.", "The remaining notes are on the crystal's structure and ground state.", "In r²SCAN, a gap as narrow as this crystal's is often half the real one, or less."]}, "run_times": {"this_property": ["HSE06 single point with band energies, 2 runs (12 atoms, 72 k-points): 38 s (bands at 1 k-point) and 57 s (bands at 4 k-points) on 16 vCPUs (AMD EPYC).", "r²SCAN single point with independent-particle optics, 2 runs (12 atoms, 108 k-points): 28 s (1 k-point for the optics, 38 empty bands) and 35 min (72 empty bands) on 4 vCPUs (AMD EPYC).", "Together these used 2.8 vCPU-hours."]}}